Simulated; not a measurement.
{"formula": "Zr6CCl14", "space_group": "Cmce", "property": "band gap", "method": {"name": "HSE06, without phonons or spin–orbit coupling, but for the values that name the coupling", "program": "dft", "known_error": "In our tests on 150 semiconductors to which it gave 1 to 4 eV, HSE06 missed the measured gap by 0.3 eV on average, and was up to about 1 eV too narrow in ionic ones."}, "notes": ["Coordinates of k are in the reciprocal axes of the conventional cell."], "structure": {"cell": {"a": 14.171, "b": 12.741, "c": 11.577}, "sites": [["Zr", "8f", 0, 0.1466, 0.106], ["Zr", "16g", 0.1157, 0.0696, 0.8829], ["C", "4a", 0, 0, 0], ["Cl", "8d", 0.2504, 0, 0], ["Cl", "8e", 0.25, 0.3493, 0.25], ["Cl", "8f", 0, 0.1579, 0.7376], ["Cl", "16g", 0.1237, 0.0883, 0.2486], ["Cl", "16g", 0.1243, 0.242, 0.991]], "relaxed_in": "r²SCAN", "starting_structure": "a measured one from the Crystallography Open Database"}, "values": {"band_gap_eV": 1.92, "gap_type": "indirect, but nearly direct", "valence_top_at": "Γ", "conduction_bottom_at": "zone-boundary point k = (1, 0, 0)", "least_direct_gap_eV": 1.94, "least_direct_gap_at": "zone-boundary point k = (1, 0, 0)", "band_gap_with_spin_orbit_eV": 1.91}, "ground_state": {"method": "r²SCAN", "program": "dft", "energy_above_hull_meV_per_atom": 0, "band_gap_eV": 1.46, "magnetic_order": "none"}, "notes_on_the_results": {"notes": ["The gap with spin–orbit coupling is HSE06's, less the 0.01 eV that the coupling takes from the gap in r²SCAN on this structure."]}, "run_times": {"this_property": ["HSE06 single point with band energies (42 atoms, 4 k-points, bands at 3 k-points): 17 s on 32 vCPUs (AMD EPYC).", "r²SCAN+SOC single point with band energies (42 atoms, 8 k-points, with a search for the band edges over many further k-points): 57 s on 16 vCPUs (AMD EPYC).", "Together these used 24 vCPU-minutes.", "Of these, the runs added for a study of the band edges with spin–orbit coupling (methods run: r²SCAN+SOC) used 15 vCPU-minutes.", "A calculation may also rest on runs that weren't added for it."]}}